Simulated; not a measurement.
{"formula": "Sc3InO", "space_group": "Imma", "property": "orbital make-up of the electronic states", "method": {"name": "r²SCAN, with Löwdin's projections of the states", "program": "our DFT code", "known_error": "In our tests on 61 crystals, our DFT code and VASP agreed within 0.05 eV on a centre and 1 point on a share nine times in ten, but another choice of orbitals often changes a share by 10 to 60% of itself, and typically moves a centre by 0.1 eV, or by 0.3 for an early metal's d and 0.7 for a metal's p."}, "notes": ["Our DFT code projects the states on free atoms' orbitals, made orthogonal by Löwdin's method, and our own script averages over energy, so counts and shares are approximate.", "A shell's centre is the mean energy of the middle 80% of its filled states, over all its element's atoms, and its marks are the means around their 10% and 90% points. Its count includes its share of the bonds, so a formally empty shell has one too.", "What a shell has below the lowest energy that is counted, as in the 2s bands of N, O and F, is left out, so its count can be short.", "Energies are from the Fermi level, and states are counted down to −12 eV, or −17 for In 5s. A shell may have gaps between its marks, so its centre is a mean and needn't be a level. Weight in a distant band can pull a mark far out, and the centre too.", "Densities of states are of both spins, and are converged to about 5%, except beside narrow peaks and in dips. Those at the Fermi level are averaged over about 0.1 eV, so beside a steep edge they take in its tail.", "The rest of the states lies in shells that aren't named, such as most elements' outer s, or in no orbital, as between the atoms. Most metals' empty p shells aren't projected on, so their neighbours' counts and shares take in part of that weight.", "The d shell of Sc is wide enough to take in part of the neighbours' states, so its weight in the filled states and at the Fermi level can be too high.", "These states are calculated without spin–orbit coupling, which would split In 5p."], "structure": {"cell": {"a": 4.383, "b": 4.397, "c": 18.599}, "sites": [["Sc", "4e", 0, 0.25, 0.055], ["Sc", "4e", 0, 0.25, 0.5706], ["Sc", "4e", 0, 0.25, 0.8117], ["In", "4e", 0, 0.25, 0.3163], ["O", "4e", 0, 0.25, 0.9341]], "relaxed_in": "r²SCAN", "starting_structure": "a calculated one from the Alexandria database"}, "values": {"filled_shells": {"Sc 3d": {"electrons_per_atom": 1.8, "centre_eV": -1.82, "lower_mark_eV": -6.6, "upper_mark_eV": -0.3}, "In 5s": {"electrons_per_atom": 1.2, "centre_eV": -6.04, "lower_mark_eV": -7.7, "upper_mark_eV": -3.5}, "In 5p": {"electrons_per_atom": 2.7, "centre_eV": -2.17, "lower_mark_eV": -4.9, "upper_mark_eV": -0.7}, "O 2p": {"electrons_per_atom": 4.9, "centre_eV": -6.82, "lower_mark_eV": -7.5, "upper_mark_eV": -6.1}}, "states_at_the_fermi_level_per_eV_per_atom": 0.46, "mean_states_per_eV_per_atom_in_ranges_from_the_fermi_level": {"−1.5 to 0 eV": 0.61, "−0.3 to 0 eV": 0.41, "0 to 0.3 eV": 0.57, "0 to 1.5 eV": 0.78}, "shares_at_the_fermi_level_percent": {"Sc 3d": 87, "In 5p": 7, "O 2p": 1, "In 5s": 1, "the rest": 4}, "states_at_the_fermi_level_per_eV_per_atom_of_its_element": {"Sc 3d": 0.67, "In 5s": 0.015, "In 5p": 0.17, "O 2p": 0.022}}, "ground_state": {"method": "r²SCAN", "program": "our DFT code", "energy_above_hull_meV_per_atom": 63, "magnetic_order": "none"}, "notes_on_the_results": {"notes": ["Within 1.5 eV of the Fermi level the density of states, per eV and atom and averaged over about 0.1 eV, is highest (1.18) at the upper end of that range. Within 1.5 eV of the Fermi level it is lowest (0.27) at the lower end of that range.", "The remaining notes are on the crystal's structure and ground state.", "The crystal lies 63 meV per atom above another structure of this formula, one from OQMD in space group Pm-3m."]}, "run_times": {"this_property": ["Our DFT code, r²SCAN single point with density of states (10 atoms, 8×8×8 k-mesh, 16×16×16 k-mesh for the density of states): 39 s on 16 vCPUs (AMD EPYC)."]}}